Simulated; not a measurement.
{"formula": "MnGa", "space_group": "C2/m", "property": "plasma frequency and Fermi velocity", "method": {"name": "r²SCAN", "program": "The DFT code and BoltzTraP2 26.3.1", "known_error": "In our tests on 28 metals, its plasma frequencies missed the measured ones by 13% in the median and were mostly too high, most of all in the magnets Fe and FeSn, at 1.7 and 2.6 times the measured."}, "notes": ["BoltzTraP2 interpolated the bands from 2228 irreducible k-points. The sums over the Fermi surface are at 300 K, without spin–orbit coupling. The plasma frequency is Drude's, unscreened. All electrons are taken to have one mean free path λ, which isn't calculated. Correlations that make electrons heavier are left out.", "These are the figures of the magnetic order that is given, and can change much with that order.", "The remaining notes are on the crystal's structure and ground state.", "r²SCAN can give a metal moments that are too large, or that the real one lacks, and can choose the wrong order.", "r²SCAN's large moments on Mn made several metals' volumes over 5% too large in our tests."], "caution": "The crystal's structure or ground state is in some doubt; see the notes after the results.", "structure": {"cell": {"a": 17.987, "b": 2.82, "c": 4.512, "beta": 90.32}, "sites": [["Mn", "4i", 0.0608, 0, 0.1895], ["Mn", "4i", 0.1848, 0, 0.5709], ["Ga", "4i", 0.3135, 0, 0.9193], ["Ga", "4i", 0.4379, 0, 0.3097]], "relaxed_in": "r²SCAN", "starting_structure": "a calculated one from the Alexandria database"}, "values": {"plasma_frequency_eV": 3.07, "rms_fermi_velocity_1e5_m_per_s": 3.65, "resistivity_times_mean_free_path_1e-16_ohm_m2": 21.8, "lowest_plasma_frequency_eV": 2.42, "highest_plasma_frequency_eV": 3.89, "resistivity_times_mean_free_path_along_best_axis_1e-16_ohm_m2": 15.0, "resistivity_times_mean_free_path_along_worst_axis_1e-16_ohm_m2": 32.0}, "ground_state": {"method": "r²SCAN", "program": "dft", "energy_above_hull_meV_per_atom": 49, "magnetic_order": "antiferromagnetic"}, "notes_on_the_results": {"notes": ["The plasma frequency is 3.89 eV at 37° from c, 2.69 along b and 2.42 at 23° from [101], with a root mean square of 3.07. On their own k-mesh, these sums have 0.39 states per eV and atom at the Fermi level.", "The resistivity times λ is 15.0 × 10⁻¹⁶ Ω m² at 37° from c, 25.3 along b and 32.0 at 23° from [101], with a harmonic mean of 21.8.", "The remaining notes are on the crystal's structure and ground state.", "The crystal lies 49 meV per atom above another structure of this formula, one from the Materials Project in space group P4/mmm."]}, "run_times": {"this_property": ["r²SCAN single point with band energies, 11 runs (16 atoms, 384 k-points, spin-polarised): from 33 s (bands at 96 k-points) to 1.8 min (bands at 557 k-points) on 16 vCPUs (AMD EPYC), summing to 13 min.", "BoltzTraP2, band interpolation and Boltzmann transport, 4 runs (16 atoms, 14 bands): from 4 s (96 irreducible k-points) to 23 s (2,228 irreducible k-points) on 4 vCPUs (Intel Xeon), summing to 38 s.", "Together these used 3.5 vCPU-hours."]}}